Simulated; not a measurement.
{"formula": "C12H14AgF6N6P", "space_group": "C2/c", "property": "surface energy and band edges", "of": {"face": "(1 1 -1)", "terminations": ["HN (out of C3H4NF), with CH (out of C3HN2F) at 0.58 Å, C (out of CH) at 1.00 Å, F (out of C3HN2F) at 1.32 Å, CHF (out of C3H4NF) at 1.95 Å, CH2 (out of CH3) at 2.33 Å, C2HNPF2 (out of C3H2N2PF2) at 2.80 Å, N (out of HN) at 3.29 Å and F at 3.39 Å beneath it as cut", "H (out of HN), with CHN (out of C3H2N2PF2) at 0.51 Å, H (out of CH3) at 0.96 Å, CH at 1.10 Å, C2H3N (out of C3H4NF) at 1.42 Å, C3HN2 (out of C3HN2F) at 1.97 Å, H (out of CH) at 2.26 Å, CH at 2.38 Å, C2N2F (out of C3HN2F) at 2.66 Å, C3H3F (out of C3H4NF) at 3.25 Å and CH at 3.54 Å beneath it as cut"]}, "method": {"name": "r²SCAN+rVV10 on a slab", "program": "dft"}, "notes": ["The cut isn't flat, but goes round some atoms.", "The cut breaks 2.3 Ag–N (2.11 Å) bonds per nm², besides 0.8 Ag–N (2.97 Å) contacts, for the two new faces together.", "The slab's two sides differ, so its energy and stress are their means, and any pair of numbers is in the order of the terminations.", "The slab is bare and stoichiometric. A learned potential (PET-OMat) chose its cut and starting positions, from which r²SCAN+rVV10 relaxed it, with its middle held.", "The remaining notes are on the crystal's structure and ground state.", "r²SCAN+rVV10 puts Cu's and Ag's filled d levels too high, so such a compound's gap is typically 0.6 to 1.1 eV too narrow, and can close."], "caution": "Some of these results are doubtful; see the notes after them.", "values": {"mean_surface_energy_J_per_m2": null, "ionisation_energy_eV": null, "electron_affinity_eV": null}, "structure": {"cell": {"a": 15.405, "b": 6.418, "c": 15.743, "beta": 106.89}, "sites": [["Ag", "4c", 0.25, 0.25, 0], ["C", "8f", 0.0322, 0.0575, 0.4277], ["C", "8f", 0.0562, 0.1459, 0.0621], ["C", "8f", 0.1524, 0.1563, 0.5619], ["C", "8f", 0.1632, 0.3513, 0.5248], ["C", "8f", 0.2227, 0.0644, 0.3485], ["C", "8f", 0.2363, 0.2546, 0.3125], ["P", "4e", 0, 0.5687, 0.25], ["N", "8f", 0.0949, 0.0073, 0.5143], ["N", "8f", 0.2028, 0.1074, 0.6444], ["N", "8f", 0.2256, 0.4856, 0.5696], ["H", "8f", 0.0174, 0.0873, 0.8901], ["H", "8f", 0.0438, 0.2899, 0.0232], ["H", "8f", 0.063, 0.1622, 0.3906], ["H", "8f", 0.1041, 0.1779, 0.1264], ["H", "8f", 0.1227, 0.3998, 0.4596], ["H", "8f", 0.1722, 0.0467, 0.8131], ["H", "8f", 0.1955, 0.2975, 0.2463], ["F", "4e", 0, 0.317, 0.25], ["F", "4e", 0, 0.8202, 0.25], ["F", "8f", 0.0559, 0.4323, 0.6774], ["F", "8f", 0.0947, 0.4298, 0.8298]], "relaxed_in": "r²SCAN+rVV10", "starting_structure": "a measured one from the Crystallography Open Database", "slab": {"atoms": 160, "thickness_A": 11.4, "surface_cell": {"a": 8.34, "b": 15.72, "gamma": 96.0}}}, "ground_state": {"method": "r²SCAN+rVV10", "program": "dft", "energy_above_hull_meV_per_atom": 222, "magnetic_order": "none"}, "notes_on_the_results": {"notes": ["More than 3.5 Å below the face, neighbouring atoms move 0.8 Å against each other as the slab relaxes, so it may no longer be a piece of this crystal. So its figures are unreliable, and none is given as a value.", "The remaining notes are on the crystal's structure and ground state.", "Its volume ends 5% smaller than in the measured structure from which it began. The calculation leaves out thermal and zero-point expansion."], "on_the_method": {"known_error": "None applies, since it gives no value."}}, "run_times": {"this_property": ["The learned potential PET-OMat, first guess at the structure, which DFT may not use (80 atoms): 42 s on 4 vCPUs (AMD EPYC).", "The learned potential PET-OMat, screening and relaxations of candidate slabs, 8 runs: from 9 s (at most 128 atoms) to 26 min (at most 200 atoms, 7 faces) on 16 vCPUs, summing to 64 min.", "r²SCAN+rVV10 single point, 19 runs: from 17 s (80 atoms, 30 k-points) to 12 min (240 atoms, 28 k-points, cell with vacuum) on 16 vCPUs, summing to 73 min.", "r²SCAN+rVV10 relaxation in a fixed cell, 4 runs (cell with vacuum): from 2.0 min (160 atoms, 6 k-points, 13 steps) to 20 min (240 atoms, 18 k-points, 25 steps) on 16 vCPUs, summing to 29 min.", "r²SCAN+rVV10 single point with band energies, 2 runs: 9 s (80 atoms, 15 k-points, bands at 1 k-point) and 10 min (240 atoms, 36 k-points, bands at 14 k-points, cell with vacuum) on 16 vCPUs (AMD EPYC).", "HSE06 single point with band energies (80 atoms, 15 k-points, bands at 2 k-points): 41 s on 32 vCPUs (AMD EPYC).", "Together these used 48 vCPU-hours.", "These runs were for 6 cuts of its faces together."]}}